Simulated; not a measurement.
{"formula": "CoInCr4Se8", "space_group": "F-43m", "property": "Bader charges", "method": {"name": "r²SCAN, with Bader's analysis of the density", "program": "our DFT code", "known_error": "In our tests on over 100 crystals, our DFT code's and VASP's mean charges of an element differed by 0.01 e in the median, and by about 0.3 e at most, in perchlorates, where our DFT code's match a calculation with all the electrons."}, "notes": ["Sites are numbered by element in the order of the structure's list, and are given only where an element's atoms differ by 0.05 e or more.", "A Bader charge is not an oxidation state: in a salt it's usually smaller, and in an alloy it also counts how the atoms share the space.", "Our own script averages the atoms' charges, and gives any maximum of the density on a bond between two like atoms of a non-metal or metalloid to those atoms.", "Electrons between the atoms, as in an electride, count as an atom's unless the density has a maximum there.", "The remaining notes are on the crystal's structure and ground state.", "Without a U, r²SCAN can turn an insulating sulfide or selenide with moments into a metal, as r²SCAN did GaV₄S₈ in our tests, though most such metals had no gap in HSE06 either.", "r²SCAN can give a metal moments that are too large, or that the real one lacks, and can choose the wrong order."], "values": {"mean_charges_e": {"Co": 0.77, "In": 1.13, "Cr": 1.26, "Se": -0.87}, "charges_of_unlike_sites_e": {"Se1": -0.84, "Se2": -0.89}, "mean_basin_volumes_Å3": {"Co": 15.4, "In": 20.8, "Cr": 10.9, "Se": 27.8}}, "structure": {"cell": {"a": 10.653}, "sites": [["Co", "4a", 0, 0, 0], ["In", "4c", 0.25, 0.25, 0.25], ["Cr", "16e", 0.6288, 0.6288, 0.6288], ["Se", "16e", 0.3894, 0.3894, 0.3894], ["Se", "16e", 0.8677, 0.8677, 0.8677]], "relaxed_in": "r²SCAN", "starting_structure": "a calculated one, made by putting other elements into a structure from the Materials Project or the Crystallography Open Database and relaxing it with the learned potential PET-OMat"}, "ground_state": {"method": "r²SCAN", "program": "our DFT code", "energy_above_hull_meV_per_atom": 6, "magnetic_order": "ferrimagnetic"}, "notes_on_the_results": {"notes": ["The remaining notes are on the crystal's structure and ground state.", "The ground state's Fermi level lies about 0.6 eV above a gap of about 0.3 eV, with 1 electron between them for every 14 atoms."]}, "run_times": {"this_property": ["Our DFT code, r²SCAN single point with Bader charges (14 atoms, 432 k-points, spin-polarised): 39 s on 16 vCPUs (AMD EPYC)."]}}